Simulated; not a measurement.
{"formula": "Ag2CdGeTe2Se2", "space_group": "Fmm2", "property": "effective masses", "method": {"name": "HSE06 with spin–orbit coupling and without phonons, as the bare bands' conductivity masses, averaged over each edge's carriers at 300 K", "program": "dft"}, "notes": ["Coordinates of k are in the reciprocal axes of the conventional cell.", "The remaining notes are on the crystal's structure and ground state.", "r²SCAN+rVV10 puts Cu's and Ag's filled d levels too high, so such a compound's gap is typically 0.6 to 1.1 eV too narrow, and can close."], "caution": "Some of these results are doubtful; see the notes after them.", "values": {"electron_mass_mₑ": 0.099, "electron_mass_in_the_lightest_direction_mₑ": 0.095, "electron_mass_in_the_heaviest_direction_mₑ": 0.1, "electron_density_of_states_mass_mₑ": 0.084, "effective_density_of_conduction_states_at_300_K_per_cm3": 6.1e+17, "hole_mass_mₑ": 0.32, "hole_mass_in_the_lightest_direction_mₑ": 0.14, "hole_mass_in_the_heaviest_direction_mₑ": 2.2, "hole_density_of_states_mass_mₑ": 0.37, "effective_density_of_valence_states_at_300_K_per_cm3": 5.7e+18}, "structure": {"cell": {"a": 8.509, "b": 8.783, "c": 12.304}, "sites": [["Ag", "8b", 0.25, 0.25, 0], ["Cd", "4a", 0, 0, 0.228], ["Ge", "4a", 0, 0, 0.7314], ["Te", "8c", 0, 0.2349, 0.8582], ["Se", "8d", 0.2265, 0, 0.6141]], "relaxed_in": "r²SCAN+rVV10", "starting_structure": "a calculated one from the Open Quantum Materials Database"}, "ground_state": {"method": "r²SCAN+rVV10", "program": "dft", "energy_above_hull_meV_per_atom": 44, "magnetic_order": "none"}, "notes_on_the_results": {"notes": ["Electrons at 300 K, from the DFT code's levels in HSE06, with spin–orbit coupling. The sums are on a k-mesh of 90,112 points, calculated only where there are carriers. HSE06's levels were found at 81 distinct points, and give a gap of 0.38 eV. The electrons lie in one valley at Γ.", "Over all their valleys, the conductivity mass is 0.095 mₑ along c, 0.10 along a and 0.10 along b, with a harmonic mean of 0.099. The density-of-states mass is 0.084 mₑ, and so the complexity factor is 0.8, which is that mass over the conductivity mass's harmonic mean in all three directions, both unrounded, to the power 3/2. Among the calculated states within 0.1 eV of the edge, the next band lies at least 1.73 eV higher at the same wavevector.", "By our limits, HSE06 was made self-consistent on a thinned k-mesh here. In our tests such a mesh left light masses up to 7% off where the direct gap was under 0.8 eV.", "The least direct gap is only 0.39 eV. Light masses often go nearly as that gap, and then share HSE06's error in it. Their mean at 300 K can be well above the mass at the edge itself.", "Holes at 300 K, from the DFT code's levels in HSE06, with spin–orbit coupling. The sums are on a k-mesh of 16,320 points, calculated only where there are carriers. HSE06's levels were found at 464 distinct points, and give a gap of 0.39 eV. The holes lie in one valley at Γ. Another maximum is 0.13 eV further from the gap, in one valley at the zone-boundary point k = (1, 0, 0).", "Over all their valleys, the conductivity mass is 0.14 mₑ along a, 0.66 along c and 2.19 along b, with a harmonic mean of 0.32. The density-of-states mass is 0.37 mₑ, and so the complexity factor is 1.2, which is that mass over the conductivity mass's harmonic mean in all three directions, both unrounded, to the power 3/2. Among the calculated states within 0.1 eV of the edge and the valleys within 0.2 eV, the next band lies at least 0.29 eV lower at the same wavevector. At the centre of the edge's valley, the two are 0.35 eV apart.", "HSE06 can misplace one valley against another by 0.1 eV. The assured values, the least that such an error leaves, are 0.37 mₑ for the density-of-states mass and 1.2 for the complexity factor, with no valley beyond 0.2 eV moved towards the edge. Within such an error, in any valley, the conductivity mass is about 0.32 to 0.43 mₑ as the harmonic mean, 0.14 to 0.18 in the lightest direction and 1.79 to 2.21 in the heaviest."], "on_the_method": {"known_error": "We have no test on so narrow a gap, and in our tests on 15 crystals without moments and with gaps over 1 eV, HSE06's electron masses were typically 10% from the measured ones, while holes' are less sure."}}, "run_times": {"this_property": ["HSE06 single point with band energies, 2 runs (8 atoms, 75 k-points, bands at 4 k-points): 47 to 49 s each on 16 vCPUs (AMD EPYC).", "HSE06 single point (8 atoms, 75 k-points): 68 s on 16 vCPUs (AMD EPYC).", "r²SCAN single point with band energies, 2 runs (8 atoms, 32 k-points, bands at 47 k-points): 24 s each on 4 vCPUs (AMD EPYC).", "HSE06+SOC single point with band energies, 69 runs (8 atoms, 32 k-points): from 3.9 min (bands at 1 k-point) to 9.7 min (bands at 10 k-points) on 16 vCPUs (AMD EPYC), summing to 7.4 h.", "Together these used 120 vCPU-hours."]}}